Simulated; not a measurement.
{"formula": "CeOs2", "space_group": "P6_3/mmc", "property": "relaxed structure and formation energy", "method": {"name": "r²SCAN", "program": "our DFT code", "known_error": "On alloys and other crystals with few anions or none in our tests, it missed measured formation enthalpies by 0.05 eV per atom and volumes by 1.5% on average."}, "notes": ["A learned potential took the relaxation's first steps, and DFT finished it. No distortion of lower symmetry was looked for, except any that an order of spins or orbitals brings, so the crystal may be unstable against one.", "The values with spin–orbit coupling rest on a further run, with no atom moved. All the others leave it out. In our tests on six compounds, our DFT code and VASP differed by 0.01 eV per atom on average in the coupling's effect on the formation energy.", "The hull is built from a list of measured and predicted phases of these elements, in the same method. Most of those were relaxed by a learned potential and then loosely by DFT, which in a few left the potential's cell as it was.", "In our tests the cohesive energies of 22 transition metals missed by 0.4 eV per atom on average, and a compound carries its elements' errors in proportion.", "The states at the Fermi level are averaged over about 0.1 eV.", "A label such as Os1 counts that element's sites, in the structure's order.", "The formation energy is relative to fcc Ce and hcp Os.", "r²SCAN leaves the 4f electron of trivalent Ce at the Fermi level, which can make an insulator a metal. A partly filled 4f shell has several states in r²SCAN, and a calculation can end in one that is up to 0.1 eV per atom above the lowest."], "values": {"formation_energy_eV_per_atom": -0.24, "energy_above_hull_meV_per_atom": 0, "cohesive_energy_eV_per_atom": 6.98, "band_gap_eV": 0.0, "states_at_fermi_level_per_eV_per_atom": 1.04, "unenhanced_sommerfeld_coefficient_mJ_per_K2_per_mol_of_atoms": 2.44, "density_g_per_cm3": 15.81, "volume_Å3_per_atom": 18.22, "magnetic_order": "none", "formation_energy_with_spin_orbit_eV_per_atom": -0.265, "band_gap_with_spin_orbit_eV": 0.0, "states_at_fermi_level_with_spin_orbit_per_eV_per_atom": 1.06, "dimensions_of_bonding": 3, "is_polar": false, "nearest_neighbours_Å": {"Os–Os": 2.59, "Ce–Os": 3.1}, "neighbours": {"Ce": "12 Os (6 at 3.10, 3 at 3.13 and 3 at 3.24 Å) and 4 Ce (1 at 3.23 and 3 at 3.31 Å)", "Os1": "6 Os at 2.74 Å and 6 Ce at 3.13 Å [icosahedron]", "Os2": "6 Os (2 at 2.59, 2 at 2.71 and 2 at 2.74 Å) and 6 Ce (4 at 3.10 and 2 at 3.24 Å) [icosahedron]"}, "lowest_mixture_of_other_formulas": [{"formula": "Ce4Os3", "space_group": "C2/m", "share_of_atoms": 0.583, "formation_energy_eV_per_atom": -0.225, "structure_is_by_analogy": true}, {"formula": "Os", "share_of_atoms": 0.417}], "energy_above_that_mixture_meV_per_atom": -109}, "measured": ["Measured: Sommerfeld coefficient 7.33 mJ/(K²·mol of atoms) (C14 (MgZn2 type), polycrystal, fit 6-14 K, low-temperature upturn disregarded, specific heat).", "Measured: Sommerfeld coefficient 7.33 mJ/(K²·mol of atoms) (MgZn2 type, normal state, extrapolated from above Tc, specific heat).", "Measured: band gap 0 eV (C14 (MgZn2 type), a metal, no gap)."], "structure": {"cell": {"a": 5.301, "c": 8.985}, "sites": [["Ce", "4f", "1/3", "2/3", 0.0704], ["Os", "2a", 0, 0, 0], ["Os", "6h", 0.8297, 0.6594, 0.25]], "relaxed_in": "r²SCAN", "before_relaxation": {"source": "a calculated one from the Materials Project", "space_group": "P6_3/mmc", "cell": {"a": 5.31, "c": 9.002}, "sites": [["Ce", "4f", "1/3", "2/3", 0.0704], ["Os", "2a", 0, 0, 0], ["Os", "6h", 0.8297, 0.6594, 0.25]]}}, "notes_on_the_results": {"notes": ["Another structure of this formula, a measured one (COD 1524182) in space group Fd-3m, lies 15 meV per atom above the crystal.", "The relaxed crystal is itself among the listed phases, one from the Materials Project, and the Materials Project or the COD lists a sample in its space group.", "No lower state came from starting with parallel or opposed spins."]}, "run_times": {"relaxation_and_ground_state": ["Our DFT code, r²SCAN single point, 12 runs (12 atoms): from 28 s (192 k-points, light settings) to 4.8 min (196 k-points, spin-polarised, light settings) on 4 vCPUs (AMD EPYC), summing to 22 min.", "Our DFT code, r²SCAN single point, 6 runs (spin-polarised, light settings): from 83 s to 2.8 min (both of those: 12 atoms, 196 k-points) on 16 vCPUs (AMD EPYC), summing to 11 min.", "Our DFT code, r²SCAN relaxation (12 atoms, 245 k-points, 8 steps): 51 s on 16 vCPUs (AMD EPYC).", "Our DFT code, r²SCAN single point with band energies (12 atoms, 320 k-points, bands at 112 k-points): 23 s on 16 vCPUs (AMD EPYC).", "Our DFT code, r²SCAN single point with density of states (12 atoms, 144 k-points, 1,152-point k-mesh for the density of states): 19 s on 16 vCPUs (AMD EPYC).", "Our DFT code, r²SCAN+SOC single point with density of states (12 atoms, 144 k-points, 1,152-point k-mesh for the density of states): 2.8 min on 16 vCPUs (AMD EPYC).", "Together these used 5.6 vCPU-hours."]}}